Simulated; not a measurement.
{"property": "how strain changes a hop's barrier", "host": "zinc-blende InP", "formula": "InP", "defect": "an interstitial Na", "symbol": "Na_i", "method": "Plane-wave PAW DFT, in a supercell of 256 sites with one k-point away from Γ, Gaussian smearing of 0.01 eV and no symmetry, at 0 K and without vibrations, dispersion or spin–orbit coupling. The starts are the lowest form and the highest saddle of the lowest path for long-range travel that a search with elastic bands had found in r²SCAN, without strain and with an older build. r²SCAN relaxed the atoms to 0.005 eV/Å without strain, and to 0.01 at each strain of the series. The saddle, to twice those forces, came from a minimum-mode search that tested its curvature and order once but not its ends, and was mostly followed by relaxations across that mode and our own Newton steps along it. HSE06 and PBEsol each moved the atoms again, without strain. Each method has its own lattice and elastic constants, and its cutoff's middle is 450 eV in r²SCAN, 390 eV in HSE06 and 390 eV in PBEsol. Each relaxed cell was searched for lower electronic states. A strained one starts from the unstrained structure and magnetic order, so another form may come lower under strain. Dipoles come from the stress less the perfect supercell's, averaged over the defect's own symmetry. Charged formation energies have Kumagai and Oba's correction, with r²SCAN's static permittivity and its slope in the strain. Their dipoles take the band edge's own slope, in place of the program's estimated offset. A barrier is a plain difference of energies.", "known_error": "This kind missed its check against measurements. The main methods missed five measured migration volumes, all small, by 93% of their mean size on average. Only one was in a host with a gap, germanium, where r²SCAN has the right sign but over twice the size. No saddle's anisotropy was checked. A migration volume can depend on the supercell's size, mostly in oxides and Ge. In r²SCAN a larger supercell changed 13 of 77 migration volumes by over 10% and 0.5 Å³, with a median of 19% among those. Ten of them were among the 32 in oxides, and two among the five in Ge.", "definitions": "Strain and stress are positive in tension. The conventional cell's a lies along x and its b in the plane of x and y, and tensors are listed as xx, yy, zz, yz, xz and xy. The elastic dipole is minus the formation energy's slope in the strain, with the atoms' chemical potentials fixed. The relaxation volume is that energy's slope in the pressure, where 1 Å³ is 6.24 meV/GPa. It's the crystal's change of volume at a fixed number of sites. An atom's listed neighbours are only its nearest, and may leave out bonds that are over about a tenth longer. A charged defect's values depend on where its electrons go, and have the Fermi level tied to the valence band's top unless they name the conduction band. Where a strain splits either edge, dipoles and slopes take its mean. The barrier is the saddle's energy over the lowest form's, which needn't lie beside it, and leaves out the defect's formation. The migration dipole is the saddle's less the mean over the lowest form's orientations, and a positive migration volume means that pressure raises the barrier. Under biaxial strain the crystal is a film on the named plane with a free face, and under uniaxial stress a bar along the named direction with free sides, both by linear elasticity. Slopes are for the printed orientation under each equivalent plane or direction. The series takes at each sign the one that lowers the energy most, as if the defect could turn, and does so for the form and the saddle separately, so it gives the easiest copy of this hop, which needn't be enough for long-range travel. The barrier's slopes hold only while a strain splits the lowest form's orientations by less than kT.", "notes": ["This charge needn't be the stable one at a given Fermi level."], "host_crystal": {"space_group": "F-43m", "a_b_c_Å": {"r²SCAN": [5.907, 5.907, 5.907], "HSE06": [5.902, 5.902, 5.902], "PBEsol": [5.878, 5.878, 5.878]}, "volume_per_atom_Å3": {"r²SCAN": 25.76, "HSE06": 25.7, "PBEsol": 25.39}, "bulk_modulus_GPa": {"r²SCAN": 68, "HSE06": 69, "PBEsol": 67}, "elastic_constants_in_r²SCAN_GPa": {"C11": 98, "C12": 53, "C44": 46}, "band_gap_eV": {"r²SCAN": 1.03, "HSE06": 1.36, "PBEsol": 0.57}, "gap_under_pressure_meV_per_GPa": {"r²SCAN": 85.5, "HSE06": 88.5, "PBEsol": 80.2}}, "lowest_form": {"charge": 1, "net_spin_μB": 0, "structure_in_r²SCAN": {"point_group_within_0.04_Å": "-43m", "in_words": "One Na lies between the sites, with 4 P at 2.62 Å and 6 In at 3.06 Å.", "nearest_atoms_Å": ["Na 0.00 0.00 0.00", "P -1.51 -1.51 1.51", "P 1.51 1.51 1.51", "P 1.51 -1.51 -1.51", "P -1.51 1.51 -1.51", "In 0.00 0.00 3.06", "In 0.00 0.00 -3.06", "In 0.00 -3.06 0.00", "In 3.06 0.00 0.00", "In -3.06 0.00 0.00", "In 0.00 3.06 0.00"]}, "Bader_charges_and_volumes_in_r²SCAN": "Na +0.80 e and 7.6 Å³; the perfect host's In +0.98 e and 21.6 Å³; the perfect host's P -0.98 e and 30.0 Å³", "elastic_dipole_eV": {"r²SCAN": [7.2, 7.2, 7.2, 0.0, 0.0, 0.0], "HSE06": [7.2, 7.2, 7.2, 0.0, 0.0, 0.0], "PBEsol": [7.1, 7.1, 7.1, 0.0, 0.0, 0.0]}, "relaxation_volume_Å3": {"r²SCAN": 17.0, "HSE06": 16.6, "PBEsol": 17.1}, "relaxation_volume_with_the_Fermi_level_at_the_conduction_band_Å3": {"r²SCAN": 30.7, "HSE06": 30.7, "PBEsol": 30.0}}, "saddle": {"charge": 1, "net_spin_μB": 0, "structure_in_r²SCAN": {"point_group_within_0.04_Å": "3m", "in_words": "One Na lies between the sites, with 3 P at 2.55 Å and 3 In at 2.73 Å.", "nearest_atoms_Å": ["Na 0.00 0.00 0.00", "P -0.79 -2.29 0.79", "P 2.29 0.79 0.79", "P -0.79 0.79 -2.29", "In -2.44 -0.86 -0.86", "In 0.86 2.44 -0.86", "In 0.86 -0.86 2.44"]}, "Bader_charges_and_volumes_in_r²SCAN": "Na +0.79 e and 8.0 Å³", "elastic_dipole_eV": {"r²SCAN": [8.5, 8.5, 8.5, -2.2, 2.2, 2.2], "HSE06": [8.4, 8.4, 8.4, -2.2, 2.2, 2.2], "PBEsol": [8.3, 8.3, 8.3, -2.1, 2.1, 2.1]}, "relaxation_volume_Å3": {"r²SCAN": 20.0, "HSE06": 19.5, "PBEsol": 20.0}, "relaxation_volume_with_the_Fermi_level_at_the_conduction_band_Å3": {"r²SCAN": 33.7, "HSE06": 33.7, "PBEsol": 32.8}}, "hop": {"largest_moves_between_its_ends": "Na by (-1.5, 1.5, 1.5) Å", "barrier_eV": {"r²SCAN": 0.9, "HSE06": 0.91, "PBEsol": 0.84}, "migration_dipole_eV": {"r²SCAN": [1.3, 1.3, 1.3, -2.2, 2.2, 2.2], "HSE06": [1.3, 1.3, 1.3, -2.2, 2.2, 2.2], "PBEsol": [1.2, 1.2, 1.2, -2.1, 2.1, 2.1]}, "migration_volume_Å3": {"r²SCAN": 3.0, "HSE06": 3.0, "PBEsol": 2.8}, "slopes_of_the_barrier": {"meV_per_%_of_biaxial_strain": {"(0 0 1), (0 1 0), (1 0 0)": {"r²SCAN": -12, "HSE06": -12, "PBEsol": -10}}, "meV_per_%_of_strain_under_uniaxial_stress": {"[1 1 0], [0 1 -1], [1 0 1]": {"r²SCAN": -28, "HSE06": -28, "PBEsol": -27}, "[1 -1 0], [1 0 -1], [0 1 1]": {"r²SCAN": 16, "HSE06": 17, "PBEsol": 16}}}, "classical_rates_with_an_assumed_prefactor_of_1e13_per_s": {"at_400_°C": {"log10_of_hops_per_s": {"r²SCAN": 6.2, "HSE06": 6.2, "PBEsol": 6.7}, "factor_at_1_GPa_of_pressure": {"r²SCAN": 0.72, "HSE06": 0.73, "PBEsol": 0.74}, "range_of_the_methods_in_decades": 0.5}}}, "agreement_of_the_methods": "Each of the defect's volumes and slopes has 3 methods. Of the 8 that aren't close to zero, they agree on every sign, and their range is a median 3% of the largest size.", "series_in_r²SCAN": {"hydrostatic_pressure": {"volume_change_%": [-1.5, 0.0, 1.5], "pressure_GPa": [1.06, 0.0, -0.99], "lowest_form": {"mean_distance_from_Na_to_its_4_nearest_P_Å": [2.605, 2.617, 2.629]}, "saddle": {"mean_distance_from_Na_to_its_3_nearest_P_Å": [2.539, 2.55, 2.562]}, "barrier_eV": [0.921, 0.902, 0.882]}, "biaxial_strain_on_(0 0 1)_unless_another_is_named": {"strain_%": [-2.0, -1.0, 0.0, 1.0, 2.0], "stress_GPa": [-1.98, -0.96, 0.0, 0.9, 1.75], "volume_change_per_unit_strain": 0.91, "lowest_form": {"mean_distance_from_Na_to_its_4_nearest_P_Å": [2.603, 2.61, 2.617, 2.624, 2.631]}, "saddle": {"mean_distance_from_Na_to_its_3_nearest_P_Å": [2.537, 2.544, 2.55, 2.557, 2.565]}, "barrier_eV": [0.919, 0.912, 0.902, 0.889, 0.872]}, "uniaxial_stress_along_[1 1 0]_unless_another_is_named": {"strain_%": [-1.0, 0.0, 1.0], "stress_GPa": [-0.94, 0.0, 0.91], "volume_change_per_unit_strain": 0.45, "lowest_form": {"mean_distance_from_Na_to_its_4_nearest_P_Å": [2.614, 2.617, 2.621]}, "saddle": {"direction": ["[1 -1 0]", null, "[1 1 0]"], "mean_distance_from_Na_to_its_3_nearest_P_Å": [2.549, 2.55, 2.556]}, "barrier_eV": [0.884, 0.902, 0.874]}}, "run_times": ["r²SCAN relaxation and search for lower states of the perfect supercell, in the DFT code (256 atoms): 167 s on 32 vCPUs (AMD EPYC).", "r²SCAN relaxation and search for lower states, in the DFT code (257 atoms): 192 s on 32 vCPUs (AMD EPYC).", "r²SCAN relaxations and searches for lower states under strain of the perfect supercell, in the DFT code, 4 runs (256 atoms): 262 to 510 s each on 32 vCPUs (AMD EPYC).", "r²SCAN relaxations and searches for lower states under strain, in the DFT code (257 atoms): 1,787 s on 32 vCPUs (AMD EPYC).", "r²SCAN saddle search and search for lower states, in the DFT code (257 atoms): 742 s on 32 vCPUs (AMD EPYC).", "r²SCAN saddle searches and searches for lower states under strain, in the DFT code (257 atoms): 1,981 s on 32 vCPUs (AMD EPYC).", "HSE06 relaxation and search for lower states of the perfect supercell, in the DFT code (256 atoms): 72 s on one H200.", "HSE06 relaxation and search for lower states, in the DFT code (257 atoms): 64 s on one H200.", "HSE06 saddle search and search for lower states, in the DFT code (257 atoms): 76 s on one H200.", "PBEsol relaxation and search for lower states of the perfect supercell, in the DFT code (256 atoms): 129 s on 32 vCPUs (AMD EPYC).", "PBEsol relaxation and search for lower states, in the DFT code (257 atoms): 158 s on 32 vCPUs (Intel Xeon).", "PBEsol saddle search and search for lower states, in the DFT code (257 atoms): 174 s on 32 vCPUs (AMD EPYC)."]}